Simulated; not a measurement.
{"formula": "CoPt8Cu2", "space_group": "C2/m", "property": "magnetic ground state among collinear orders", "method": {"name": "r²SCAN", "program": "dft", "known_error": "On metals of V to Ni other than oxides and halides in our tests, it told rightly whether a magnet has a net moment or is an antiferromagnet in 82 of 96, made strong magnets' net moments 14% too large on average, and gave moments to 13 of 22 that have no magnetic order. Its competing phases and elements may have used any of our builds. Put on one zero, their energies agreed within 0.13 meV per atom in nine of ten, but about one magnetic run in fifty ended in another state."}, "notes": ["The moments are spins alone, and a site's is that within a sphere whose radius is about 0.4 of its atom's shortest bond.", "A label such as Pt1 counts that element's sites, in the structure's order.", "The values with spin–orbit coupling rest on a further run, with no atom moved and the spins started along c. All the others leave it out.", "Moments that are too large can reverse the polarisation's sign, as they do in iron.", "r²SCAN puts the magnetic metals Cr, Fe and Co too low in energy beside many of their compounds, so one that has been made can seem unstable, most of all where that element is among its competing phases.", "In our tests r²SCAN made most magnetic metals' net moments too large, a few by over half. A weak moment can be several times too large, and even a large one may not be real."], "caution": "Some of these results are doubtful; see the notes after them.", "values": {"magnetic_order": "ferromagnetic", "kind_of_order_is_decided_in_this_method": true, "net_moment_μB_per_formula_unit": 3.42, "magnetisation_T": 0.25, "site_moments_μB": {"Co": 2.3, "Pt1": 0.15, "Pt2": 0.13, "Pt3": 0.14, "Pt4": 0.18}, "spin_polarisation_at_fermi_level_percent": -15, "with_spin_orbit": {"sizes_of_spin_moments_μB": {"Co": 2.28, "Pt": 0.13}, "net_spin_moment_μB_per_formula_unit": 3.2}, "without_it_on_the_same_k_points": {"sizes_of_spin_moments_μB": {"Co": 2.3, "Pt": 0.15}, "net_spin_moment_μB_per_formula_unit": 3.42}, "list_of_orders": [{"order": "parallel spins", "energy_meV_per_magnetic_atom": 0}, {"order": "spins opposed in none of the Co–Co pairs at 3.88 Å, none at 6.11 Å and half at 7.20 Å", "energy_meV_per_magnetic_atom": 9.1}, {"order": "spins opposed in none of the Co–Co pairs at 3.88 Å, none at 6.11 Å and all at 7.20 Å", "energy_meV_per_magnetic_atom": 16.6}, {"order": "spins opposed in none of the Co–Co pairs at 3.88 Å, all at 6.11 Å and none at 7.20 Å", "energy_meV_per_magnetic_atom": 17.4}, {"order": "spins opposed in all of the Co–Co pairs at 3.88 Å, all at 6.11 Å and half at 7.20 Å", "energy_meV_per_magnetic_atom": 43}]}, "structure": {"cell": {"a": 13.875, "b": 3.875, "c": 6.111, "beta": 105.51}, "sites": [["Co", "2a", 0, 0, 0], ["Pt", "4i", 0.0946, 0, 0.4474], ["Pt", "4i", 0.1811, 0, 0.9145], ["Pt", "4i", 0.3629, 0, 0.8137], ["Pt", "4i", 0.4524, 0, 0.2734], ["Cu", "4i", 0.2733, 0, 0.3669]], "relaxed_in": "r²SCAN", "starting_structure": "a calculated one from the Alexandria database"}, "ground_state": {"method": "r²SCAN", "program": "dft", "energy_above_hull_meV_per_atom": 32}, "notes_on_the_results": {"notes": ["By their coarse meshes of k-points, the list's energies can be several meV off.", "The polarisation is averaged over about 0.1 eV, and is negative since it favours the minority spin.", "This is the lowest state found from eight collinear starts. The list's distances and energies, per Co, are from rougher runs with fewer k-points, on the structure relaxed from parallel spins. With the two compared states relaxed and with the full k-points, the best other state of short period (spins opposed in none of the pairs at 3.88 Å, none at 6.11 Å and all at 7.20 Å) lies 15.5 meV per Co higher. An order that turns over less often, as with two layers up and two down, or unevenly, as with one spin in four, lies closer to parallel spins, at +8.0 meV per Co with the full k-points, but isn't counted as the best other state. The list leaves out further states, from +29 up."]}}